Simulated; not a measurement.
{"formula": "ZrCoPt2", "space_group": "P4/mmm", "property": "altermagnetism and spin splitting", "method": {"name": "r²SCAN", "program": "dft", "known_error": "Its classing of a given order agreed with a second analysis for all 137 antiferromagnets in our tests, so it is as sure as the calculated order and structure."}, "notes": ["The values leave out spin–orbit coupling.", "The remaining notes are on the crystal's structure and ground state.", "r²SCAN puts the magnetic metals Cr, Fe and Co too low in energy beside many of their compounds, so one that has been made can seem unstable, most of all where that element is among its competing phases.", "r²SCAN can give a metal moments that are too large, or that the real one lacks, and can choose the wrong order."], "structure": {"cell": {"a": 3.944, "c": 3.947}, "sites": [["Zr", "1a", 0, 0, 0], ["Co", "1c", 0.5, 0.5, 0], ["Pt", "2e", 0, 0.5, 0.5]], "relaxed_in": "r²SCAN", "starting_structure": "a calculated one from the Alexandria database"}, "values": {"is_altermagnet": false, "largest_spin_moment_within_a_sphere_μB": 1.64}, "ground_state": {"method": "r²SCAN", "program": "dft", "energy_above_hull_meV_per_atom": 51, "magnetic_order": "antiferromagnetic"}, "notes_on_the_results": {"notes": ["In the calculated order, spins are opposed in 1/3 of the Co–Co pairs at 3.94 Å and in 2/3 at 5.58 Å. The real crystal's pattern can be another.", "It isn't an altermagnet, since a translation takes one spin's atoms to the other's, which makes the two spins' bands the same at every k-point. None of the orders that were searched is one."]}}